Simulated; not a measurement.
{"formula": "TaVRu", "space_group": "I4mm", "property": "Bader charges", "method": {"name": "r²SCAN, with Bader's analysis of the density", "program": "our DFT code", "known_error": "In our tests on over 100 crystals, our DFT code's and VASP's mean charges of an element differed by 0.01 e in the median, and by about 0.3 e at most, in perchlorates, where our DFT code's match a calculation with all the electrons."}, "notes": ["A Bader charge is not an oxidation state: in a salt it's usually smaller, and in an alloy it also counts how the atoms share the space.", "Our own script averages the atoms' charges, and gives any maximum of the density on a bond between two like atoms of a non-metal or metalloid to those atoms.", "Electrons between the atoms, as in an electride, count as an atom's unless the density has a maximum there.", "The values leave out spin–orbit coupling."], "caution": "The crystal's structure or ground state is in some doubt; see the notes after the results.", "values": {"mean_charges_e": {"Ta": 0.54, "V": 0.71, "Ru": -1.25}, "mean_basin_volumes_Å3": {"Ta": 15.4, "V": 10.8, "Ru": 18.5}}, "structure": {"cell": {"a": 3.084, "c": 9.398}, "sites": [["Ta", "2a", 0, 0, 0], ["V", "2a", 0, 0, 0.3312], ["Ru", "2a", 0, 0, 0.6714]], "relaxed_in": "r²SCAN", "starting_structure": "a calculated one from the Alexandria database"}, "ground_state": {"method": "r²SCAN", "program": "our DFT code", "energy_above_hull_meV_per_atom": 56, "magnetic_order": "antiferromagnetic", "kind_of_order_is_decided_in_this_method": false}, "notes_on_the_results": {"notes": ["The remaining notes are on the crystal's structure and ground state.", "The magnetic order is undecided, since the lowest states are too close to rank with confidence. DFT often gives a metal weak moments that the real one lacks, so this one's may not be real."]}, "run_times": {"this_property": ["Our DFT code, r²SCAN single point with Bader charges (6 atoms, 2,250 k-points, spin-polarised): 31 s on 16 vCPUs (AMD EPYC)."]}}